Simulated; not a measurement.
{"material": "amorphous Sb₂₈Ge₂₃P₁₄Te₃₅", "nominal_atomic_percent": {"Ge": 23.0, "P": 14.0, "Sb": 28.0, "Te": 35.0}, "how_its_cells_were_made": "A learned potential (a NEP) cooled 6 melts of about 100 atoms (starting temperature 1200 K) at 0.7 K/ps, under 0.3 GPa, and another, PET-MAD, annealed them. VASP, in r²SCAN+rVV10 without spin, then relaxed each glass's atoms and volume at 0 K. The melts were cooled under a load, which was chosen to bring six trial glasses near their measured densities. So fast a quench leaves more disorder than a real glass has, and the composition may really crystallise or unmix.", "cell": "Number 4 of 6. One cell's values scatter about the glass's.", "atoms_in_the_cell": {"Ge": 23, "P": 14, "Sb": 28, "Te": 35}, "structure": {"method": "A learned potential's quench, last relaxed in r²SCAN+rVV10 by our DFT code.", "cubic_cell_side_angstrom": 14.445, "positions_angstrom": {"Ge": [[8.91, 0.92, 12.4], [1.37, 5.47, 6.49], [12.03, 3.12, 8.47], [4.66, 2.26, 9.51], [9.75, 2.97, 0.96], [1.69, 7.37, 8.04], [13.87, 6.59, 5.38], [1.98, 13.67, 13.91], [6.26, 7.37, 7.28], [8.16, 4.77, 14.39], [1.32, 3.46, 8.2], [3.99, 10.4, 0.17], [0.23, 4.25, 2.36], [4.39, 12.8, 4.34], [7.84, 13.69, 2.5], [3.64, 0.21, 10.59], [5.89, 10.81, 4.73], [3.01, 6.23, 4.84], [3.47, 10.53, 7.72], [9.23, 5.05, 9.77], [11.27, 12.39, 1.81], [14.37, 8.04, 14.14], [0.43, 1.22, 13.71]], "P": [[1.65, 9.35, 6.76], [7.16, 2.58, 11.77], [3.16, 8.6, 5.29], [12.91, 5.1, 3.83], [5.0, 9.3, 6.29], [6.96, 2.64, 9.55], [1.08, 8.45, 2.7], [8.16, 4.47, 12.04], [4.09, 8.86, 2.04], [2.66, 9.77, 3.47], [6.97, 4.78, 9.01], [3.88, 0.25, 12.89], [6.06, 9.36, 2.85], [13.95, 8.67, 4.22]], "Sb": [[7.02, 6.95, 3.21], [6.21, 13.48, 12.76], [2.25, 6.18, 2.31], [11.23, 6.1, 2.1], [10.75, 13.42, 13.81], [8.04, 2.88, 6.41], [9.82, 0.55, 6.57], [14.42, 14.43, 3.31], [13.41, 1.27, 11.45], [3.41, 13.11, 6.92], [5.61, 12.37, 0.9], [11.01, 6.71, 12.29], [3.55, 2.07, 2.19], [12.44, 8.74, 2.11], [4.82, 2.84, 13.44], [7.55, 13.37, 7.3], [7.56, 10.25, 0.43], [11.52, 3.22, 4.82], [6.26, 6.0, 11.19], [3.51, 9.87, 10.36], [10.27, 4.65, 7.06], [0.05, 7.75, 10.17], [11.97, 10.96, 9.28], [2.56, 13.83, 2.09], [11.83, 9.82, 6.62], [8.97, 9.47, 7.04], [8.37, 11.62, 5.16], [13.19, 13.36, 8.05]], "Te": [[8.98, 11.47, 12.68], [1.79, 11.01, 13.36], [8.76, 3.46, 3.74], [13.82, 2.16, 6.73], [9.21, 7.31, 4.89], [9.16, 7.25, 14.38], [13.07, 1.34, 1.11], [5.51, 5.53, 5.28], [5.62, 5.37, 0.27], [13.11, 5.53, 14.39], [13.8, 11.89, 2.04], [13.48, 4.26, 10.34], [1.96, 3.31, 14.42], [1.21, 0.35, 9.73], [5.15, 12.38, 10.27], [12.37, 9.14, 12.58], [8.94, 7.67, 10.25], [1.86, 7.23, 12.32], [4.13, 7.12, 9.02], [13.0, 12.85, 12.27], [8.93, 11.67, 9.16], [12.49, 7.09, 7.56], [10.11, 10.2, 2.75], [11.75, 12.74, 5.7], [0.57, 10.55, 9.72], [5.63, 9.11, 13.06], [10.82, 2.81, 12.84], [10.33, 0.09, 3.12], [1.65, 2.68, 4.16], [10.76, 0.86, 9.27], [3.82, 2.63, 7.12], [0.75, 12.63, 6.0], [6.17, 0.42, 4.31], [3.76, 4.17, 11.11], [7.65, 1.27, 0.46]]}}, "density": {"method": "The volume that VASP's r²SCAN+rVV10 gave after the learned potential's quench.", "known_error": "It was about 4% under the measured density in 32 chalcogenide glasses and films.", "g_per_cm3": 5.5}, "thermal_conductivity": {"method": "Calculated by the harmonic theory of Allen and Feldman, in r²SCAN+rVV10 without spin, by our plane-wave PAW DFT code. That relaxed the cell's atoms again at its volume, to 0.003 eV/Å, and found its force constants by perturbation theory, at 300 eV and Γ. They were interpolated to 4×4×4 wavevectors. The long-ranged forces of the Born charges are left out in this cell, where the filled and empty levels at that k-point, which may be a defect's, lie within 0.5 eV, and the levels there are smeared by 0.05 eV. A mode's diffusivity sums its couplings to the others by the heat flux, and we gave that sum's delta function a Gaussian's standard deviation of 0.35 meV, which is four spacings of the lower half of the modes. The modes have Bose–Einstein statistics, and the structure is frozen at every temperature. Anharmonicity, the long free paths of sound waves, any electrons' heat and a film's interfaces are left out.", "known_error": "It usually reads low, and it failed its check on changes. For about 35 chalcogenide glasses and films at room temperature, it gave a median of about 0.75 of the measured value, and 0.6 to 1.15 for eight in ten. Most bulk selenides read about 0.7, as did Ge₂Sb₂Te₅, the best-measured film, while one laboratory's films and two Te-rich glasses mostly read high. It followed the changes among bulk Ge–Ga–Se glasses, but among like tellurides it did worse than assuming none. Other temperatures are unchecked, and many such glasses soften or crystallise below 600 K.", "cautions": ["Some of these results are doubtful; see the notes after them."], "at_300_k_w_per_m_k": 0.161, "along_x_y_and_z_at_300_k_w_per_m_k": [0.186, 0.142, 0.154], "by_temperature_w_per_m_k": {"100 K": 0.15, "150 K": 0.157, "200 K": 0.159, "250 K": 0.16, "300 K": 0.161, "400 K": 0.162, "500 K": 0.162, "600 K": 0.162}, "notes_on_the_results": {"cautions": ["In this cell, some interpolated modes away from Γ are imaginary, and are left out."]}}, "run_times": ["r²SCAN+rVV10 relaxation, perturbation theory and Allen–Feldman sums in our DFT code (100 atoms): 895 s on 16 vCPUs (AMD EPYC)."]}